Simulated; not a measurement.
{"formula": "Nb", "space_group": "Im-3m", "property": "relaxed structure and ground state", "method": {"name": "OFR2", "program": "VASP 6.6.1", "in_general": "The crystal is relaxed with density functional theory in VASP, a plane-wave PAW code, using OFR2, a meta-GGA functional that takes the density's Laplacian in place of the orbitals' kinetic energy, with spin. DFT starts from a learned potential's guess (PET-MAD or PET-OMat) where that lies near the starting structure, and from the starting structure too where the guess goes far. A few collinear magnetic orders are tried wherever a moment survives, and the relaxation keeps the starting symmetry unless such an order lowers it. All this is at 0 K, for perfectly ordered crystals, without zero-point energy, spin–orbit coupling, a Hubbard U or long-range dispersion forces. VASP gives the energies, forces and stresses, and our own optimiser moves the atoms and the cell, with the stress corrected for the finite cutoff. In our tests 14 of 17 magnets with up to four atoms gave a result, for 4 to 38 core-hours each, and most larger ones hadn't after three hours on 16 CPUs. Its stress missed its energy's slope by enough to move the volumes of elemental H, Mn and Fe by 4 to 5%, and its forces on Zr were noisy by up to 0.08 eV/Å. Two elements that it doesn't take here converged in it to energies that seem too low by over 0.1 eV per atom, and a compound could do the same."}, "values": {"volume_Å3_per_atom": 17.85, "density_g_per_cm3": 8.64, "formation_energy_eV_per_atom": 0.0, "band_gap_eV": 0.0, "magnetic_order": "none"}, "structure": {"cell": {"a": 3.293}, "sites": [["Nb", "2a", 0, 0, 0]], "relaxed_in": "OFR2", "starting_structure": "a measured one from the Crystallography Open Database", "before_relaxation": {"space_group": "Im-3m", "cell": {"a": 3.306}, "sites": [["Nb", "2a", 0, 0, 0]]}}, "measured": ["Measured at an unlisted temperature: a = 3.300 Å (Wyckoff, Crystal Structures, volume 1, 1963; COD 9008546). The relaxed volume is 0.6% smaller.", "The calculation began from the structure of COD 1539041 (Roberge, Journal of the Less-Common Metals 40, 161, 1975)."], "notes_on_the_results": {"notes": ["Relaxed Nb: space group Im-3m, 1 atom in the primitive cell, 17.85 Å³ per atom, 8.64 g/cm³", "Neighbours: Nb has 14 Nb (8 at 2.85 and 6 at 3.29 Å).", "Formation energy: 0.000 eV per atom, from bcc Nb (space group Im-3m).", "Magnetism: no moments. No lower state came from starting with parallel or opposed spins. The first, coarse run had moments, which died in the relaxation.", "Band gap (OFR2): none, so it is a metal. The density of states at the Fermi level, averaged over about 0.1 eV, is 1.51 per eV per atom."]}, "run_times": {"this_calculation": ["VASP, OFR2 single point, 6 runs (light settings): from 52 s (1 atom, 2,048 k-points) to 7.3 min (2 atoms, 1,024 k-points, spin-polarised) on 4 vCPUs, summing to 15 min.", "The learned potential PET-OMat, finite-difference Hessian to precondition DFT's relaxation, 3 runs (1 atom): 9 to 11 s each on 4 vCPUs, summing to 31 s.", "VASP, OFR2 relaxation, 3 runs (1 atom, 3 steps): from 2.0 min (19×19×19 k-mesh) to 8.4 min (14×14×14 k-mesh, spin-polarised) on 4 vCPUs, summing to 16 min.", "VASP, OFR2 single point with band energies (1 atom, 14×14×14 k-mesh, bands at 198 k-points): 87 s on 4 vCPUs (Intel Xeon).", "Together these used 2.2 vCPU-hours."]}}